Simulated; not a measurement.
{"formula": "SnS", "space_group": "Cmc2_1", "property": "spin–orbit splittings at the band edges", "method": {"name": "r²SCAN with spin–orbit coupling", "program": "dft", "known_error": "In our tests on 11 semiconductors with no atom heavier than tellurium, r²SCAN's split-off energies were typically 5% under the measured ones (in Carrier and Wei, arXiv:cond-mat/0403409), while its gaps are usually too narrow, and its spin splittings have had only one test against measurement (Sakano et al., arXiv:1205.3005)."}, "notes": ["The bands, and so the gap, were made self-consistent with spin–orbit coupling, with no atom moved.", "Coordinates of k are in the reciprocal axes of the conventional cell.", "The remaining notes are on the crystal's structure and ground state.", "A real form can lie above another if it is made at high pressure or temperature. DFT can also misrank two forms, as r²SCAN puts rutile above anatase, and hcp Co above bcc."], "caution": "The crystal's structure or ground state is in some doubt; see the notes after the results.", "structure": {"cell": {"a": 3.977, "b": 11.472, "c": 4.328}, "sites": [["Sn", "4a", 0, 0.1212, 0], ["S", "4a", 0, 0.3451, 0.103]], "relaxed_in": "r²SCAN+rVV10", "starting_structure": "a calculated one from the Alexandria database"}, "values": {"r²SCAN_gap_without_the_coupling_eV": 1.12, "r²SCAN_gap_with_the_coupling_eV": 1.1, "valence_top_at": "near k = (0, 1, 0.31)", "conduction_bottom_at": "near zone-boundary point k = (0, 1, 0)", "valence_spin_splitting_meV": 1, "conduction_spin_splitting_meV": 0, "conduction_spin_splitting_coefficient_α_eV_Å": 0.05}, "measured": ["Measured on SnS (alpha-SnS, orthorhombic Pnma): band gap 1.05 eV.", "Measured on SnS (α, herzenbergite): band gap 1.1 eV (bulk).", "Measured on SnS (orthorhombic, Pnma): band gap 1.08 eV (single crystal, 300 K, indirect, optical absorption)."], "ground_state": {"method": "r²SCAN+rVV10", "program": "dft", "energy_above_hull_meV_per_atom": 7, "magnetic_order": "none"}, "notes_on_the_results": {"notes": ["Without the coupling, neither edge is a threefold level that lies clear of the other bands, so no split-off energy is given.", "Spins at the valence edge: the band's two branches lie within 1 meV of each other. The edge is a valley away from the k-points at which time reversal makes them meet, so it has no linear coefficient.", "Spins at the conduction edge: the band's two branches lie within 1 meV of each other. Near the zone-boundary point k = (0, 1, 0) they part by 2αk, with a linear coefficient α of 0.05 eV Å along [0 1 0], under 0.05 along [1 0 0], and next to nothing at right angles to both. The spins turn the opposite way to k as k goes round the point, in Dresselhaus's pattern. Their component along any one axis makes up at most 71% of their squared length, with each direction of k weighted by its splitting squared. Rashba's pattern makes up 5% of the spins' squared length, with the same weights.", "The remaining notes are on the crystal's structure and ground state.", "The crystal lies 7 meV per atom above another structure of this formula, a measured one (COD 8104281) in space group Pnma.", "At its size, the gap in r²SCAN+rVV10 is typically 20 to 40% too narrow, by our tests, and can be under half the real one."]}, "run_times": {"this_property": ["r²SCAN single point, 2 runs (4 atoms): 6 s (120 k-points) and 11 s (420 k-points) on 4 vCPUs (AMD EPYC).", "r²SCAN single point with band energies, 4 runs (4 atoms, 120 k-points): from 6 s (bands at 37 k-points) to 11 s (bands at 120 k-points) on 4 vCPUs (AMD EPYC), summing to 30 s.", "r²SCAN+SOC single point with band energies (4 atoms, 120 k-points, with a search for the band edges over many further k-points): 12 s on 16 vCPUs (AMD EPYC).", "Together these used 6.3 vCPU-minutes."]}}